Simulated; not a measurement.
{"formula": "Sc2NiIr3Si4", "space_group": "P-4m2", "property": "relaxed structure and formation energy", "method": {"name": "r²SCAN", "program": "dft", "known_error": "On alloys and other crystals with few anions or none in our tests, it missed measured formation enthalpies by 0.05 eV per atom and volumes by 1.5% on average. Its competing phases and elements may have used any of our builds. Put on one zero, their energies agreed within 0.13 meV per atom in nine of ten, but about one magnetic run in fifty ended in another state."}, "notes": ["A learned potential took the relaxation's first steps, and DFT finished it. No distortion of lower symmetry was looked for, except any that an order of spins or orbitals brings, so the crystal may be unstable against one.", "The values with spin–orbit coupling rest on a further run, with no atom moved. All the others leave it out.", "The hull is built from a list of measured and predicted phases of these elements, in the same method. Most of those were relaxed by a learned potential and then loosely by DFT, which in a few left the potential's cell as it was.", "In our tests the cohesive energies of 22 transition metals missed by 0.4 eV per atom on average, and a compound carries its elements' errors in proportion.", "The states at the Fermi level are averaged over about 0.1 eV.", "A label such as Ir1 counts that element's sites, in the structure's order.", "The formation energy is relative to hcp Sc (ferromagnetic in r²SCAN, unlike the real metal; the moments lower that metal by about 40 meV per Sc atom), ferromagnetic fcc Ni, fcc Ir and diamond Si.", "Our list of phases has no other structure of this formula, so none was compared."], "values": {"formation_energy_eV_per_atom": -0.954, "energy_above_hull_meV_per_atom": 46, "cohesive_energy_eV_per_atom": 6.23, "band_gap_eV": 0.0, "states_at_fermi_level_per_eV_per_atom": 0.38, "unenhanced_sommerfeld_coefficient_mJ_per_K2_per_mol_of_atoms": 0.9, "density_g_per_cm3": 9.09, "volume_Å3_per_atom": 15.31, "magnetic_order": "none", "formation_energy_with_spin_orbit_eV_per_atom": -0.948, "band_gap_with_spin_orbit_eV": 0.0, "states_at_fermi_level_with_spin_orbit_per_eV_per_atom": 0.39, "dimensions_of_bonding": 3, "is_polar": false, "nearest_neighbours_Å": {"Ir–Si": 2.33, "Ni–Si": 2.36, "Sc–Si": 2.97}, "neighbours": {"Sc": "8 Si (4 at 2.97 and 4 at 3.25 Å), 6 Ir (4 at 2.99 and 2 at 3.15 Å) and 2 Ni at 3.15 Å", "Ni": "4 Si at 2.36 Å, 4 Ir at 2.74 Å and 4 Sc at 3.15 Å [distorted cuboctahedron]", "Ir1": "4 Si at 2.36 Å, 4 Ni at 2.74 Å and 4 Sc at 3.15 Å [distorted cuboctahedron]", "Ir2": "5 Si (1 at 2.33 and 4 at 2.39 Å) and 4 Sc at 2.99 Å", "Si1 and Si2": "4 Ir at 2.39 Å, 4 Si at 2.74 Å and 4 Sc at 3.25 Å [distorted cuboctahedron]", "Si3": "3 Ir (1 at 2.33 and 2 at 2.36 Å), 2 Ni at 2.36 Å and 4 Sc at 2.97 Å"}, "shortest_distances_of_other_pairs_Å": {"Sc–Sc": 3.88, "Ni–Ni": 3.88, "Ir–Ir": 3.88}, "lowest_mixture_of_other_formulas": [{"formula": "ScIr2Si2", "space_group": "I4/mmm", "share_of_atoms": 0.667, "formation_energy_eV_per_atom": -1.058, "structure_is_by_analogy": true}, {"formula": "Sc2Ni3IrSi4", "space_group": "P-4m2", "share_of_atoms": 0.333, "formation_energy_eV_per_atom": -0.884, "structure_is_from": "Alexandria"}], "energy_above_that_mixture_meV_per_atom": 46}, "structure": {"cell": {"a": 3.875, "c": 10.192}, "sites": [["Sc", "2g", 0, 0.5, 0.2442], ["Ni", "1a", 0, 0, 0], ["Ir", "1b", 0.5, 0.5, 0], ["Ir", "2g", 0, 0.5, 0.638], ["Si", "1c", 0.5, 0.5, 0.5], ["Si", "1d", 0, 0, 0.5], ["Si", "2g", 0, 0.5, 0.867]], "relaxed_in": "r²SCAN", "before_relaxation": {"source": "a calculated one from the Alexandria database", "space_group": "P-4m2", "cell": {"a": 3.908, "c": 10.244}, "sites": [["Sc", "2g", 0, 0.5, 0.2445], ["Ni", "1a", 0, 0, 0], ["Ir", "1b", 0.5, 0.5, 0], ["Ir", "2g", 0, 0.5, 0.6374], ["Si", "1c", 0.5, 0.5, 0.5], ["Si", "1d", 0, 0, 0.5], ["Si", "2g", 0, 0.5, 0.8671]]}}, "notes_on_the_results": {"notes": ["No lower state came from starting with parallel or opposed spins."]}, "run_times": {"relaxation_and_ground_state": ["The learned potential PET-OMat, first guess at the structure, which DFT may not use (10 atoms): 7 s on 4 vCPUs (AMD EPYC).", "r²SCAN single point, 9 runs: from 13 s (10 atoms, 200 k-points, light settings) to 49 s (20 atoms, 100 k-points, spin-polarised, light settings) on 4 vCPUs (AMD EPYC), summing to 3.9 min.", "r²SCAN single point (20 atoms, 128 k-points, spin-polarised, light settings): 19 s on 16 vCPUs (AMD EPYC).", "r²SCAN relaxation (10 atoms, 256 k-points, 6 steps): 35 s on 4 vCPUs (AMD EPYC).", "r²SCAN relaxation (10 atoms, 588 k-points, 5 steps): 19 s on 16 vCPUs (AMD EPYC).", "r²SCAN single point with band energies (10 atoms, 294 k-points, bands at 156 k-points): 11 s on 16 vCPUs (AMD EPYC).", "r²SCAN single point with density of states (10 atoms, 128 k-points, 1,024-point k-mesh for the density of states): 25 s on 4 vCPUs (AMD EPYC).", "r²SCAN+SOC single point with density of states (10 atoms, 128 k-points, 1,024-point k-mesh for the density of states): 23 s on 16 vCPUs (AMD EPYC).", "Together these used 39 vCPU-minutes."]}}